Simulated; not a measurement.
{"formula": "LiDyTe2", "space_group": "P-3m1", "property": "effective masses", "method": {"name": "r²SCAN+rVV10 without spin–orbit coupling or phonons, as the bare bands' conductivity masses, averaged over each edge's carriers at 300 K", "program": "Our DFT code and BoltzTraP2 26.3.1", "known_error": "We have no test with 4f electrons in the core, and in our tests against HSE06 with spin–orbit coupling, r²SCAN's mean masses were 8% off for the electrons of 12 semiconductors and 13% off for the holes of nine, which were mostly too light."}, "notes": ["A carrier's mass is the harmonic mean over directions.", "The distance to the next band is the least at one k-point, among the states within 0.1 eV of the edge.", "Spin–orbit coupling on its heavy atoms can change the masses markedly.", "Real 4f levels, which are left out, can lie within the gap, and then take the place of a band edge.", "Spin–orbit coupling splits a degenerate valence top, and can make the holes' density-of-states mass lighter.", "The remaining notes are on the crystal's structure and ground state.", "Dy is calculated as trivalent, with its 4f electrons held in the core, so their moment and levels are left out. Its PAW file is pslibrary's, regenerated with an added f projector that was set by agreement with VASP.", "Without spin–orbit coupling, a narrow gap in r²SCAN+rVV10 of a compound of Sb, Te, Hg or Tl can be too wide as well as too narrow.", "With spin–orbit coupling a gap in r²SCAN+rVV10 is usually too narrow, so it needn't be nearer the real one than the gap without.", "The ground state's values with spin–orbit coupling are our DFT code's without it, plus the changes that VASP finds in r²SCAN, since our DFT code can't add it with our PAW files that hold 4f electrons in the core."], "caution": "The crystal's structure or ground state is in some doubt; see the notes after the results.", "structure": {"cell": {"a": 4.272, "c": 7.109}, "sites": [["Li", "1a", 0, 0, 0], ["Dy", "1b", 0, 0, 0.5], ["Te", "2d", "1/3", "2/3", 0.2439]], "relaxed_in": "r²SCAN+rVV10", "starting_structure": "a calculated one from the Alexandria database"}, "values": {"electron_mass_mₑ": 0.49, "electron_masses_by_direction_mₑ": {"in the ab plane": 0.38, "along c": 1.1}, "electron_density_of_states_mass_mₑ": 1.4, "effective_density_of_conduction_states_at_300_K_per_cm3": 4e+19, "conduction_bottom_at": "L", "distance_to_the_next_conduction_band_eV": 2.44, "hole_mass_mₑ": 0.42, "hole_masses_by_direction_mₑ": {"in the ab plane": 0.3, "along c": 2.1}, "hole_density_of_states_mass_mₑ": 1.3, "effective_density_of_valence_states_at_300_K_per_cm3": 3.8e+19, "valence_top_at": "Γ", "distance_to_the_next_valence_band_eV": 0.0}, "ground_state": {"method": "r²SCAN+rVV10", "program": "our DFT code", "energy_above_hull_meV_per_atom": 0, "magnetic_order_without_4f_moments": "none"}, "notes_on_the_results": {"notes": ["Two bands meet at the valence top, to within 5 meV.", "The remaining notes are on the crystal's structure and ground state.", "The ground state's band edges weren't searched for again with spin–orbit coupling, so its gap with that may be too wide."]}, "run_times": {"this_property": ["Our DFT code, r²SCAN+rVV10 single point with band energies, 7 runs (4 atoms, 108 k-points): from 9 s (bands at 1 k-point) to 19 s (bands at 320 k-points) on 4 vCPUs (Intel Xeon), summing to 1.7 min.", "BoltzTraP2, band interpolation and Boltzmann transport (4 atoms, 4 bands, 632 irreducible k-points): 38 s on 4 vCPUs (Intel Xeon).", "Together these used 9.5 vCPU-minutes."]}}